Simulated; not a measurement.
{"formula": "CdO", "space_group": "Fm-3m", "property": "spin–orbit splittings at the band edges", "method": {"name": "r²SCAN with spin–orbit coupling", "program": "dft", "known_error": "In our tests on 11 semiconductors with no atom heavier than tellurium, r²SCAN's split-off energies were typically 5% under the measured ones (in Carrier and Wei, arXiv:cond-mat/0403409), while its gaps are usually too narrow, and its spin splittings have had only one test against measurement (Sakano et al., arXiv:1205.3005)."}, "notes": ["The bands, and so the gap, were made self-consistent with spin–orbit coupling, with no atom moved.", "The crystal has an inversion, which with time reversal keeps every level twofold, so no band's spins are split.", "The remaining notes are on the crystal's structure and ground state.", "The gap of an oxide of Zn, Cd, In or tetravalent Sn in r²SCAN is often half the real one."], "caution": "The crystal's structure or ground state is in some doubt; see the notes after the results.", "values": {"r²SCAN_gap_without_the_coupling_eV": 0.1, "r²SCAN_gap_with_the_coupling_eV": 0.08, "valence_top_at": "L", "conduction_bottom_at": "Γ", "valence_spin_splitting_meV": 0, "valence_spin_splitting_coefficient_α_eV_Å": 0, "conduction_spin_splitting_meV": 0, "conduction_spin_splitting_coefficient_α_eV_Å": 0}, "measured": ["The measured band gap is 0.84 eV, an indirect gap, at 100 K, by thermoreflectance, taken here to be of the form with space group Fm-3m (quoted by Menéndez-Proupin et al., arXiv:cond-mat/0405700, 2004).", "A measured gap includes the effects of vibrations and of spin–orbit coupling, which usually narrow it, and an optical one is lower again by the exciton's binding. Where the gap is indirect, a value that isn't said to be direct or indirect may be the lowest direct gap.", "Measured: band gap 0.8 eV.", "Measured: optical gap 2.29 eV (polycrystal, direct, Burstein-shifted, electron concentration 0.9 to 1.6e20 cm-3, photocurrent quantum yield spectra)."], "structure": {"cell": {"a": 4.706}, "sites": [["Cd", "4a", 0, 0, 0], ["O", "4b", 0.5, 0.5, 0.5]], "relaxed_in": "r²SCAN", "starting_structure": "a measured one from the Crystallography Open Database"}, "ground_state": {"method": "r²SCAN", "program": "dft", "energy_above_hull_meV_per_atom": 0, "magnetic_order": "none"}, "notes_on_the_results": {"notes": ["Without the coupling, neither edge is a threefold level that lies clear of the other bands, so no split-off energy is given.", "The remaining notes are on the crystal's structure and ground state.", "Learned potentials relaxed some other structures of this formula and put them higher, and DFT didn't calculate them, so one may still be lower."]}, "run_times": {"this_property": ["r²SCAN+SOC single point with band energies (2 atoms, 10×10×10 k-mesh, with a search for the band edges): 6 s on 4 vCPUs (Intel Xeon)."]}}